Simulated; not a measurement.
{"formula": "BaSn2O3", "space_group": "C2/c", "property": "shifts of the vibrations at Γ with pressure", "method": {"name": "harmonic modes at Γ, from force constants by perturbation theory in r²SCAN, in cells with 2% less and more volume, with the shape and atoms relaxed", "program": "The DFT code, with our own scripts for the modes and their slopes", "known_error": "In our tests on 14 insulators without moments, half of 62 measured slopes, all under 10 cm⁻¹ per GPa, were met within 0.4, and nine in ten within 1.1."}, "notes": ["A Grüneisen parameter is −d ln ν/d ln V, and a slope is that times the frequency over the bulk modulus, both at zero pressure and 0 K.", "Under 50 cm⁻¹ neither a Grüneisen parameter nor a slope counts as a value, since a small error in the forces can change them much.", "In our tests, two codes' Grüneisen parameters differed by up to 0.15 for lines above 170 cm⁻¹, and mostly by up to 0.4 for those from 90 to 150, and none under 90 was compared. For a line near 90 cm⁻¹ that pressure softens fast, they were −5.9 and −4.4.", "Polar modes are taken at their transverse frequencies.", "The cell's angles change too, so the axes' changes needn't add up to the volume's.", "Wavevectors q are in the reciprocal axes of the conventional cell. After ≡ comes the shortest equivalent one.", "The values leave out spin–orbit coupling.", "The remaining notes are on the crystal's structure and ground state.", "The gap in r²SCAN is typically 20 to 30% too narrow, by our tests."], "caution": "Some of these results are doubtful; see the notes after them.", "structure": {"cell": {"a": 5.69, "b": 10.82, "c": 8.152, "beta": 90.81}, "sites": [["Ba", "4e", 0, 0.0125, 0.25], ["Sn", "8f", 0.0063, 0.3238, 0.5066], ["O", "4e", 0, 0.6285, 0.25], ["O", "8f", 0.1341, 0.1418, 0.5189]], "relaxed_in": "r²SCAN", "starting_structure": "a calculated one from the Open Quantum Materials Database"}, "values": {"highest_mode_slope_cm-1_per_GPa": -0.7, "highest_mode_gruneisen_parameter": -0.05, "least_gruneisen_parameter_of_modes_from_50_cm-1": -0.05, "modes": [{"frequency_cm-1": 35, "symmetry": "Bu", "allowed_in": "infrared", "gruneisen_parameter": null, "slope_cm-1_per_GPa": null, "kinetic_energy_and_motion": "O 57%, Ba 24%, Sn 19%"}, {"frequency_cm-1": 48, "symmetry": "Bg", "allowed_in": "Raman", "gruneisen_parameter": null, "slope_cm-1_per_GPa": null, "kinetic_energy_and_motion": "Ba 87%"}, {"frequency_cm-1": 56, "symmetry": "Bg", "allowed_in": "Raman", "gruneisen_parameter": 1.5, "slope_cm-1_per_GPa": 2.0, "kinetic_energy_and_motion": "Sn 78%, O 16%"}, {"frequency_cm-1": 57, "symmetry": "Bu", "allowed_in": "infrared", "gruneisen_parameter": 1.6, "slope_cm-1_per_GPa": 2.1, "kinetic_energy_and_motion": "Sn 57%, Ba 34%"}, {"frequency_cm-1": 65, "symmetry": "Au", "allowed_in": "infrared", "gruneisen_parameter": 0.7, "slope_cm-1_per_GPa": 1.0, "kinetic_energy_and_motion": "Sn 80%"}, {"frequency_cm-1": 77, "symmetry": "Ag", "allowed_in": "Raman", "gruneisen_parameter": 0.7, "slope_cm-1_per_GPa": 1.3, "kinetic_energy_and_motion": "Ba 85%"}, {"frequency_cm-1": 94, "symmetry": "Bg", "allowed_in": "Raman", "gruneisen_parameter": 0.8, "slope_cm-1_per_GPa": 1.7, "kinetic_energy_and_motion": "Sn 93%"}, {"frequency_cm-1": 96, "symmetry": "Ag", "allowed_in": "Raman", "gruneisen_parameter": 1.1, "slope_cm-1_per_GPa": 2.6, "kinetic_energy_and_motion": "Sn 83%"}, {"frequency_cm-1": 107, "symmetry": "Bu", "allowed_in": "infrared", "gruneisen_parameter": 1.7, "slope_cm-1_per_GPa": 4.2, "kinetic_energy_and_motion": "Sn 51%, Ba 44%"}, {"frequency_cm-1": 124, "symmetry": "Au", "allowed_in": "infrared", "gruneisen_parameter": 1.7, "slope_cm-1_per_GPa": 5.1, "kinetic_energy_and_motion": "Ba 56%, Sn 31%"}, {"frequency_cm-1": 138, "symmetry": "Bg", "allowed_in": "Raman", "gruneisen_parameter": 1.4, "slope_cm-1_per_GPa": 4.5, "kinetic_energy_and_motion": "Ba 66%, Sn 20%"}, {"frequency_cm-1": 143, "symmetry": "Bu", "allowed_in": "infrared", "gruneisen_parameter": 2.0, "slope_cm-1_per_GPa": 6.7, "kinetic_energy_and_motion": "O 43%, Ba 32%, Sn 26%"}, {"frequency_cm-1": 153, "symmetry": "Ag", "allowed_in": "Raman", "gruneisen_parameter": 0.6, "slope_cm-1_per_GPa": 2.0, "kinetic_energy_and_motion": "Sn 56%, O 42%"}, {"frequency_cm-1": 154, "symmetry": "Bg", "allowed_in": "Raman", "gruneisen_parameter": 1.4, "slope_cm-1_per_GPa": 5.0, "kinetic_energy_and_motion": "O 50%, Ba 35%"}, {"frequency_cm-1": 154, "symmetry": "Au", "allowed_in": "infrared", "gruneisen_parameter": 0.5, "slope_cm-1_per_GPa": 1.9, "kinetic_energy_and_motion": "Sn 76%, O 21%"}, {"frequency_cm-1": 211, "symmetry": "Ag", "allowed_in": "Raman", "gruneisen_parameter": 0.44, "slope_cm-1_per_GPa": 2.2, "kinetic_energy_and_motion": "Sn 89%"}, {"frequency_cm-1": 228, "symmetry": "Ag", "allowed_in": "Raman", "gruneisen_parameter": 0.87, "slope_cm-1_per_GPa": 4.7, "kinetic_energy_and_motion": "O 52%, Sn 46%"}, {"frequency_cm-1": 228, "symmetry": "Bg", "allowed_in": "Raman", "gruneisen_parameter": 0.62, "slope_cm-1_per_GPa": 3.4, "kinetic_energy_and_motion": "Sn 72%, O 23%"}, {"frequency_cm-1": 263, "symmetry": "Bg", "allowed_in": "Raman", "gruneisen_parameter": 0.96, "slope_cm-1_per_GPa": 6.0, "kinetic_energy_and_motion": "O 95%"}, {"frequency_cm-1": 264, "symmetry": "Au", "allowed_in": "infrared", "gruneisen_parameter": 0.71, "slope_cm-1_per_GPa": 4.4, "kinetic_energy_and_motion": "O 76%, Sn 24%"}, {"frequency_cm-1": 281, "symmetry": "Ag", "allowed_in": "Raman", "gruneisen_parameter": 0.66, "slope_cm-1_per_GPa": 4.4, "kinetic_energy_and_motion": "O 91%"}, {"frequency_cm-1": 300, "symmetry": "Bu", "allowed_in": "infrared", "gruneisen_parameter": 0.75, "slope_cm-1_per_GPa": 5.3, "kinetic_energy_and_motion": "O 91%"}, {"frequency_cm-1": 337, "symmetry": "Au", "allowed_in": "infrared", "gruneisen_parameter": 0.63, "slope_cm-1_per_GPa": 5.0, "kinetic_energy_and_motion": "O 87%"}, {"frequency_cm-1": 403, "symmetry": "Bu", "allowed_in": "infrared", "gruneisen_parameter": 0.53, "slope_cm-1_per_GPa": 5.0, "kinetic_energy_and_motion": "O 88%; stretches Sn–O"}, {"frequency_cm-1": 408, "symmetry": "Au", "allowed_in": "infrared", "gruneisen_parameter": 0.74, "slope_cm-1_per_GPa": 7.2, "kinetic_energy_and_motion": "O 90%; stretches Sn–O"}, {"frequency_cm-1": 411, "symmetry": "Bg", "allowed_in": "Raman", "gruneisen_parameter": 0.7, "slope_cm-1_per_GPa": 6.8, "kinetic_energy_and_motion": "O 94%; stretches Sn–O"}, {"frequency_cm-1": 414, "symmetry": "Ag", "allowed_in": "Raman", "gruneisen_parameter": 0.71, "slope_cm-1_per_GPa": 6.9, "kinetic_energy_and_motion": "O 95%; stretches Sn–O"}, {"frequency_cm-1": 415, "symmetry": "Bu", "allowed_in": "infrared", "gruneisen_parameter": 0.69, "slope_cm-1_per_GPa": 6.7, "kinetic_energy_and_motion": "O 89%; stretches Sn–O"}, {"frequency_cm-1": 439, "symmetry": "Au", "allowed_in": "infrared", "gruneisen_parameter": 0.44, "slope_cm-1_per_GPa": 4.6, "kinetic_energy_and_motion": "O 90%; stretches Sn–O"}, {"frequency_cm-1": 500, "symmetry": "Bg", "allowed_in": "Raman", "gruneisen_parameter": 0.76, "slope_cm-1_per_GPa": 9.0, "kinetic_energy_and_motion": "O 96%; stretches Sn–O"}, {"frequency_cm-1": 536, "symmetry": "Ag", "allowed_in": "Raman", "gruneisen_parameter": 0.76, "slope_cm-1_per_GPa": 9.6, "kinetic_energy_and_motion": "O 97%; stretches Sn–O"}, {"frequency_cm-1": 595, "symmetry": "Bu", "allowed_in": "infrared", "gruneisen_parameter": -0.01, "slope_cm-1_per_GPa": -0.2, "kinetic_energy_and_motion": "O 94%; stretches Sn–O"}, {"frequency_cm-1": 635, "symmetry": "Bg", "allowed_in": "Raman", "gruneisen_parameter": -0.05, "slope_cm-1_per_GPa": -0.7, "kinetic_energy_and_motion": "O 94%; stretches Sn–O"}], "bulk_modulus_GPa": 42, "percent_change_of_axes_for_1_percent_of_volume": {"a": 0.4, "b": 0.26, "c": 0.34}}, "ground_state": {"method": "r²SCAN", "program": "dft", "energy_above_hull_meV_per_atom": 83, "magnetic_order": "none"}, "notes_on_the_results": {"notes": ["Its harmonic spectrum, by frozen waves, has a mode of 14i cm⁻¹ at the zone-boundary point q = (1, 0, 0) ≡ (0, 1, 0), so the crystal may distort at 0 K, and all of this is for the undistorted structure."]}, "run_times": {"this_property": ["r²SCAN relaxation in a fixed cell, 9 runs (12 atoms, 180 k-points): from 12 s (2 steps) to 34 s (6 steps) on 16 vCPUs (AMD EPYC), summing to 2.6 min.", "r²SCAN DFPT Γ-point phonons with their ground state, 3 runs (12 atoms, 60 k-points): 23 to 28 s each on 16 vCPUs (AMD EPYC), summing to 75 s.", "Together these used 62 vCPU-minutes."]}}